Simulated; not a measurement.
{"formula": "Sc2Mg3Hf2", "space_group": "Cmmm", "property": "orbital make-up of the electronic states", "method": {"name": "r²SCAN, with Löwdin's projections of the states", "program": "our DFT code", "known_error": "In our tests on 61 crystals, our DFT code and VASP agreed within 0.05 eV on a centre and 1 point on a share nine times in ten, but another choice of orbitals often changes a share by 10 to 60% of itself, and typically moves a centre by 0.1 eV, or by 0.3 for an early metal's d and 0.7 for a metal's p."}, "notes": ["Our DFT code projects the states on free atoms' orbitals, made orthogonal by Löwdin's method, and our own script averages over energy, so counts and shares are approximate.", "A shell's centre is the mean energy of the middle 80% of its filled states, over all its element's atoms, and its marks are the means around their 10% and 90% points. Its count includes its share of the bonds, so a formally empty shell has one too.", "Energies are from the Fermi level, and states are counted down to −17 eV. A shell may have gaps between its marks, so its centre is a mean and needn't be a level. Weight in a distant band can pull a mark far out, and the centre too.", "Densities of states are of both spins, and are converged to about 5%, except beside narrow peaks and in dips. Those at the Fermi level are averaged over about 0.1 eV, so beside a steep edge they take in its tail.", "The rest of the states lies in shells that aren't named, such as most elements' outer s, or in no orbital, as between the atoms. Most metals' empty p shells aren't projected on, so their neighbours' counts and shares take in part of that weight.", "The d shell of Sc is wide enough to take in part of the neighbours' states, so its weight in the filled states and at the Fermi level can be too high.", "These states are calculated without spin–orbit coupling, which would split Hf 5d."], "values": {"filled_shells": {"Sc 3d": {"electrons_per_atom": 1.9, "centre_eV": -1.07, "lower_mark_eV": -2.7, "upper_mark_eV": -0.1}, "Hf 5d": {"electrons_per_atom": 3.3, "centre_eV": -1.32, "lower_mark_eV": -2.7, "upper_mark_eV": -0.3}}, "states_at_the_fermi_level_per_eV_per_atom": 0.84, "mean_states_per_eV_per_atom_in_ranges_from_the_fermi_level": {"−1.5 to 0 eV": 0.87, "−0.3 to 0 eV": 0.93, "0 to 0.3 eV": 0.44, "0 to 1.5 eV": 0.84}, "shares_at_the_fermi_level_percent": {"Sc 3d": 37, "Hf 5d": 35, "the rest": 28}, "states_at_the_fermi_level_per_eV_per_atom_of_its_element": {"Sc 3d": 1.1, "Hf 5d": 1.02}}, "structure": {"cell": {"a": 4.93, "b": 21.323, "c": 3.114}, "sites": [["Sc", "4i", 0, 0.1523, 0], ["Mg", "2a", 0, 0, 0], ["Mg", "4j", 0, 0.4256, 0.5], ["Hf", "4j", 0, 0.2796, 0.5]], "relaxed_in": "r²SCAN", "starting_structure": "a calculated one from the Alexandria database"}, "ground_state": {"method": "r²SCAN", "program": "our DFT code", "energy_above_hull_meV_per_atom": 62, "magnetic_order": "none"}, "notes_on_the_results": {"notes": ["Within 1.5 eV of the Fermi level the density of states, per eV and atom and averaged over about 0.1 eV, is highest (1.24) at +1.20 eV. Within 1.5 eV of the Fermi level it is lowest (0.31) at +0.25 eV."]}, "run_times": {"this_property": ["Our DFT code, r²SCAN single point with density of states (7 atoms, 704 k-points, 4,116-point k-mesh for the density of states): 34 s on 16 vCPUs (AMD EPYC)."]}}